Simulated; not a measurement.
{"material": "CoSi₂ on β-Ga₂O₃(100)", "family": "contacts to zinc oxide and gallium oxide", "design": {"semiconductor": "beta-Ga2O3", "face": "(100)", "contact": "CoSi2"}, "name": "CoSi₂ on β-Ga₂O₃(100)", "semiconductor": "beta-Ga2O3", "semiconductor_face": "(100)", "contact": "CoSi2", "contact_structure": "fluorite type", "contact_space_group": "Fm-3m", "spin": "none, so any magnetic order is left out", "terminating_element": null, "segregated_element": null, "method": "Periodic cells of alternating semiconductor and contact, each with two interfaces and its own orientation of the contact, which takes the strain. The learned potential PET-MAD chose each cell's endings and arrangement. The DFT code then relaxed all but the semiconductor's middle in r²SCAN (PAW, 480 eV). A barrier joins r²SCAN's Fermi level to the bulk's HSE06 band edges through the electrostatic potential in that middle. It and the interface energy are means of the cell's two interfaces. The interface energy is against the bulk semiconductor and the strained contact, whose strain energy is the learned potential's, at the chemical potentials given, which are in the middle of any range that is left free, and against the pure element for any added atoms. That with no reservoir has each cell at the potentials that favour it least, of those that the two crystals allow. A relaxation has settled once its forces are under 0.12 eV/Å and the next step promises under 0.03 eV, or once they are under 0.35 eV/Å and two steps have gained under 0.03 eV.", "check_against_measurements": {"summary": "This method failed its comparison with measurements on such contacts. Against published electron barriers of 28 contacts on ZnO and β-Ga₂O₃, it was 0.57 eV off (root mean square), and 0.28 eV too low on average. The difference between two contacts was 0.75 eV off, which is worse than the 0.25 eV of predicting none, as it makes barriers vary with the metal far more than measured ones do. Compounds and interface energies are unchecked. That comparison came before the search was made to favour stoichiometric faces, and a rerun of most of its cases was still worse than predicting none. The calculated gaps of ZnO and β-Ga₂O₃ are only 2.50 and 4.19 eV, against a measured 3.35 (as quoted in Allen's thesis, University of Canterbury, 2008) and 4.88 (as quoted by Mock et al., Physical Review B 96, 245205, 2017), so hole barriers are probably too low. So these values are this method's, and aren't known to be a real contact's.", "properties": {}}, "notes": ["every interface is clean and at 0 K; the search lets the outer 3 to 4 Å of each crystal mix, which for a reactive metal can take up most or all of the contact, as that may be only 11 Å thick", "the search is short and can miss the lowest arrangement, and the barriers have no image lowering or band bending", "the k-mesh is shifted to leave out the zone's centre, so states at a band's very edge aren't sampled; a negative barrier means that the Fermi level lies in the band, and its size is rough", "in choosing the cells, any more or less O than a stoichiometric face has was priced at whichever end of the semiconductor's range of chemical potentials favours it least"], "caution": "Some of these results are doubtful; see the notes after them.", "electron_barrier_eV": 0.54, "hole_barrier_eV": 3.64, "hse06_band_gap_eV": 4.19, "interface_energy_J_per_m2": 1.65, "interface_energy_with_no_reservoir_J_per_m2": 2.09, "values_are": "means over the cells", "cells_without_a_result": 0, "barrier_standard_error_eV": 0.28, "barrier_standard_error_is": "from the difference between a cell's two interfaces", "chemical_potentials_against_the_elements_eV": {"Ga": -2.61, "O": -1.74, "Co": -0.62, "Si": -0.31}, "cells": [{"contact_face": "(111)", "contact_strains_percent": [3.0, -6.7], "area_angstrom2": 35.3, "formula": "Co12Ga36O55Si23", "electron_barrier_eV": 0.51, "hole_barrier_eV": 3.67, "interface_energy_J_per_m2": 1.17, "rough_electron_barriers_at_the_semiconductors_upper_and_lower_faces_from_the_field_in_its_middle_eV": [-0.09, 1.11], "k_mesh": [6, 6, 1], "largest_force_eV_per_angstrom": 0.22, "relaxation_settled": true, "thickest_mixed_layer_angstrom": 1.9, "contact_atoms": 35, "contact_atoms_over_3.6_angstrom_from_the_semiconductors": 20, "structure_from_the_learned_potential": {"lattice_angstrom": [[-6.077, 0.0, 0.0], [-3.038, -5.808, 0.0], [-3.795, -2.586, 40.536]], "species": ["Si", "Si", "Si", "Si", "Si", "Si", "Co", "Co", "Co", "Ga", "Si", "Ga", "O", "O", "O", "Si", "O", "O", "O", "Ga", "O", "O", "Ga", "Ga", "Ga", "O", "O", "O", "O", "Ga", "Ga", "Ga", "Ga", "O", "O", "O", "O", "O", "O", "O", "O", "Ga", "Ga", "Ga", "Ga", "O", "O", "O", "O", "Ga", "Ga", "Ga", "Ga", "O", "O", "O", "O", "O", "O", "O", "O", "Ga", "Ga", "Ga", "Ga", "O", "O", "O", "O", "Ga", "Ga", "Ga", "Ga", "O", "O", "O", "O", "O", "O", "O", "O", "Ga", "Ga", "Ga", "Ga", "O", "O", "O", "O", "Ga", "Ga", "Ga", "Ga", "O", "O", "O", "O", "O", "O", "Ga", "O", "Ga", "Si", "Si", "Si", "Co", "Co", "Co", "Si", "Si", "Si", "Si", "Si", "Si", "Co", "Co", "Co", "Si", "Si", "Si", "Si", "Si", "Si", "Co", "Co", "Co"], "cartesian_positions_angstrom": [[-4.908, -3.483, -17.953], [-1.84, -1.473, -17.871], [-7.822, -5.418, -17.779], [-7.026, -3.369, -16.438], [-3.949, -1.699, -16.413], [-3.681, -5.473, -16.278], [-4.969, -3.669, -15.716], [-1.839, -1.42, -15.617], [-7.524, -5.377, -15.491], [-2.901, -3.433, -14.6], [-6.07, -1.96, -14.383], [-5.756, -4.55, -13.799], [-4.992, -0.769, -13.794], [-6.204, -2.872, -12.975], [-3.212, -2.664, -12.859], [-3.89, -1.202, -12.621], [-5.866, -5.825, -12.55], [-4.59, -1.4, -11.129], [-7.585, -4.256, -10.984], [-6.135, -2.949, -10.877], [-4.546, -4.098, -10.904], [-1.518, -1.677, -10.845], [-2.936, -3.064, -10.776], [-4.582, -5.799, -10.098], [-7.602, -5.731, -9.908], [-3.081, -5.769, -8.998], [-6.056, -5.785, -8.985], [-6.057, -2.896, -8.913], [-3.037, -2.903, -8.873], [-1.496, -2.858, -7.853], [-4.56, -2.896, -7.844], [-6.082, -0.061, -7.033], [-3.035, -0.07, -7.028], [-4.562, -1.268, -6.995], [-1.515, -1.273, -6.95], [-7.59, -4.464, -6.898], [-4.559, -4.475, -6.872], [-3.032, -5.651, -5.052], [-6.082, -5.653, -5.05], [-3.038, -3.038, -4.931], [-6.076, -3.038, -4.931], [-7.596, -4.247, -4.864], [-4.557, -4.247, -4.864], [-6.076, -1.428, -4.054], [-3.038, -1.428, -4.054], [-4.557, -1.385, -3.02], [-1.519, -1.385, -3.02], [-7.596, -4.382, -2.931], [-4.557, -4.382, -2.931], [-6.076, -4.339, -1.897], [-3.038, -4.339, -1.897], [-4.557, -1.52, -1.087], [-1.519, -1.52, -1.087], [-3.038, -2.729, -1.02], [-6.076, -2.729, -1.02], [-3.038, -0.118, -0.913], [-6.076, -0.118, -0.913], [-4.557, -1.303, 0.913], [-1.519, -1.303, 0.913], [-7.596, -4.5, 1.02], [-4.557, -4.5, 1.02], [-6.076, -5.709, 1.087], [-3.038, -5.709, 1.087], [-4.557, -2.89, 1.897], [-1.519, -2.89, 1.897], [-3.038, -2.847, 2.931], [-6.076, -2.847, 2.931], [-3.038, -0.036, 3.02], [-6.076, -0.036, 3.02], [-4.557, -5.802, 4.054], [-7.596, -5.802, 4.054], [-3.038, -2.982, 4.864], [-6.076, -2.982, 4.864], [-7.596, -4.192, 4.931], [-4.557, -4.192, 4.931], [-1.52, -1.568, 5.081], [-4.556, -1.569, 5.078], [-3.038, -2.766, 6.898], [-6.076, -2.77, 6.898], [-6.078, -0.168, 7.048], [-3.038, -0.168, 7.066], [-4.56, -1.372, 7.043], [-1.519, -1.374, 7.051], [-3.039, -4.346, 7.855], [-6.067, -4.342, 7.869], [-7.598, -4.253, 8.914], [-4.546, -4.307, 8.94], [-4.568, -1.556, 9.009], [-1.517, -1.513, 9.042], [-3.054, -1.475, 10.018], [-6.072, -1.471, 10.037], [-4.553, -4.537, 10.829], [-7.597, -4.448, 10.802], [-6.136, -5.669, 10.9], [-2.978, -5.644, 10.9], [-6.047, -3.076, 11.076], [-3.062, -2.977, 11.184], [-1.358, -1.345, 12.69], [-4.601, -4.532, 12.802], [-5.966, -2.988, 12.995], [-7.604, -4.054, 13.116], [-2.851, -2.491, 13.074], [-1.224, -0.057, 13.698], [-7.863, -4.267, 14.839], [-4.93, -2.07, 14.878], [-2.776, -2.104, 15.492], [-6.182, -0.192, 15.531], [-5.77, -4.263, 15.677], [-3.876, -0.259, 16.353], [-6.814, -2.319, 16.431], [-3.731, -3.955, 16.442], [-5.904, -0.226, 17.854], [-2.786, -2.126, 17.885], [-5.828, -4.149, 17.928], [-6.775, -2.186, 18.713], [-3.731, -4.07, 18.712], [-3.815, -0.252, 18.655], [-7.732, -4.103, 19.542], [-1.694, -0.226, 19.499], [-4.689, -2.183, 19.568], [-6.742, -2.162, 21.039], [-3.74, -4.129, 21.011], [-3.771, -0.226, 20.96], [-7.724, -4.111, 21.819], [-1.714, -0.228, 21.804], [-4.601, -2.174, 21.879]]}, "structure_relaxed_in_r2scan": {"lattice_angstrom": [[-6.077, 0.0, 0.0], [-3.038, -5.808, 0.0], [-3.822, -2.3, 40.554]], "species": ["Si", "Si", "Si", "Si", "Si", "Si", "Co", "Co", "Co", "Ga", "Si", "Ga", "O", "O", "O", "Si", "O", "O", "O", "Ga", "O", "O", "Ga", "Ga", "Ga", "O", "O", "O", "O", "Ga", "Ga", "Ga", "Ga", "O", "O", "O", "O", "O", "O", "O", "O", "Ga", "Ga", "Ga", "Ga", "O", "O", "O", "O", "Ga", "Ga", "Ga", "Ga", "O", "O", "O", "O", "O", "O", "O", "O", "Ga", "Ga", "Ga", "Ga", "O", "O", "O", "O", "Ga", "Ga", "Ga", "Ga", "O", "O", "O", "O", "O", "O", "O", "O", "Ga", "Ga", "Ga", "Ga", "O", "O", "O", "O", "Ga", "Ga", "Ga", "Ga", "O", "O", "O", "O", "O", "O", "Ga", "O", "Ga", "Si", "Si", "Si", "Co", "Co", "Co", "Si", "Si", "Si", "Si", "Si", "Si", "Co", "Co", "Co", "Si", "Si", "Si", "Si", "Si", "Si", "Co", "Co", "Co"], "cartesian_positions_angstrom": [[-4.82, -3.639, -17.955], [-1.821, -1.683, -17.996], [-7.829, -5.543, -17.862], [-6.957, -3.578, -16.551], [-3.875, -1.676, -16.492], [-3.794, -5.515, -16.45], [-4.888, -3.622, -15.703], [-1.698, -1.638, -15.74], [-7.724, -5.445, -15.568], [-2.857, -3.395, -14.55], [-6.073, -2.04, -14.327], [-5.565, -4.548, -13.781], [-5.027, -0.788, -13.775], [-6.18, -2.919, -12.881], [-3.219, -2.62, -12.772], [-3.914, -1.159, -12.608], [-5.889, -5.788, -12.529], [-4.612, -1.357, -11.104], [-7.6, -4.224, -10.922], [-6.142, -2.933, -10.897], [-4.546, -4.082, -10.85], [-1.517, -1.65, -10.793], [-2.946, -3.023, -10.79], [-4.589, -5.776, -10.072], [-7.618, -5.713, -9.891], [-3.088, -5.757, -8.954], [-6.071, -5.773, -8.954], [-6.059, -2.881, -8.896], [-3.044, -2.879, -8.858], [-1.501, -2.848, -7.86], [-4.564, -2.885, -7.842], [-6.087, -0.059, -7.026], [-3.039, -0.067, -7.024], [-4.566, -1.266, -6.956], [-1.521, -1.272, -6.92], [-7.594, -4.456, -6.874], [-4.563, -4.467, -6.849], [-3.034, -5.643, -5.024], [-6.083, -5.645, -5.023], [-3.038, -3.038, -4.931], [-6.076, -3.038, -4.931], [-7.596, -4.247, -4.864], [-4.557, -4.247, -4.864], [-6.076, -1.428, -4.054], [-3.038, -1.428, -4.054], [-4.557, -1.385, -3.02], [-1.519, -1.385, -3.02], [-7.596, -4.382, -2.931], [-4.557, -4.382, -2.931], [-6.076, -4.339, -1.897], [-3.038, -4.339, -1.897], [-4.557, -1.52, -1.087], [-1.519, -1.52, -1.087], [-3.038, -2.729, -1.02], [-6.076, -2.729, -1.02], [-3.038, -0.118, -0.913], [-6.076, -0.118, -0.913], [-4.557, -1.303, 0.913], [-1.519, -1.303, 0.913], [-7.596, -4.5, 1.02], [-4.557, -4.5, 1.02], [-6.076, -5.709, 1.087], [-3.038, -5.709, 1.087], [-4.557, -2.89, 1.897], [-1.519, -2.89, 1.897], [-3.038, -2.847, 2.931], [-6.076, -2.847, 2.931], [-3.038, -0.036, 3.02], [-6.076, -0.036, 3.02], [-4.557, -5.802, 4.054], [-7.596, -5.802, 4.054], [-3.038, -2.982, 4.864], [-6.076, -2.982, 4.864], [-7.596, -4.192, 4.931], [-4.557, -4.192, 4.931], [-1.523, -1.576, 5.052], [-4.557, -1.578, 5.049], [-3.038, -2.778, 6.874], [-6.082, -2.781, 6.868], [-6.079, -0.165, 6.992], [-3.044, -0.172, 7.028], [-4.566, -1.38, 7.046], [-1.519, -1.377, 7.055], [-3.032, -4.364, 7.865], [-6.081, -4.354, 7.879], [-7.6, -4.276, 8.916], [-4.551, -4.333, 8.904], [-4.595, -1.574, 8.971], [-1.512, -1.538, 9.005], [-3.065, -1.512, 9.97], [-6.083, -1.531, 10.062], [-4.561, -4.567, 10.819], [-7.601, -4.487, 10.862], [-6.138, -5.709, 10.828], [-2.991, -5.67, 10.821], [-6.014, -3.128, 11.059], [-3.091, -3.004, 11.111], [-1.318, -1.416, 12.603], [-4.615, -4.629, 12.767], [-5.953, -3.139, 13.055], [-7.635, -4.144, 12.92], [-2.869, -2.464, 13.001], [-1.162, -0.157, 13.667], [-7.9, -4.232, 14.699], [-4.866, -1.943, 14.803], [-2.715, -2.017, 15.361], [-6.086, -0.143, 15.459], [-5.824, -3.989, 15.527], [-3.798, -0.129, 16.225], [-6.791, -2.147, 16.367], [-3.736, -3.896, 16.276], [-5.868, -0.121, 17.757], [-2.792, -2.046, 17.744], [-5.838, -4.02, 17.799], [-6.778, -2.086, 18.626], [-3.736, -3.967, 18.583], [-3.767, -0.142, 18.557], [-7.726, -4.005, 19.444], [-1.659, -0.137, 19.418], [-4.686, -2.061, 19.46], [-6.749, -2.043, 20.932], [-3.758, -4.001, 20.868], [-3.74, -0.095, 20.888], [-7.761, -3.978, 21.743], [-1.645, -0.11, 21.72], [-4.615, -2.067, 21.769]]}}, {"contact_face": "(311)", "contact_strains_percent": [3.0, -2.5], "area_angstrom2": 70.6, "formula": "Co25Ga63O95Si46", "electron_barrier_eV": 0.45, "hole_barrier_eV": 3.74, "interface_energy_J_per_m2": 2.14, "k_mesh": [4, 4, 1], "largest_force_eV_per_angstrom": 0.087, "relaxation_settled": true, "thickest_mixed_layer_angstrom": 0.0, "contact_atoms": 71, "contact_atoms_over_3.6_angstrom_from_the_semiconductors": 46, "structure_from_the_learned_potential": {"lattice_angstrom": [[6.077, 5.808, 0.0], [-6.077, 5.808, 0.0], [-2.574, -2.835, 37.021]], "species": ["Si", "Si", "Si", "Si", "Si", "Si", "Co", "Co", "Co", "Si", "Si", "Si", "Si", "Si", "Si", "Co", "Co", "Co", "Si", "Si", "O", "O", "O", "O", "O", "O", "O", "Ga", "Ga", "Ga", "Ga", "Ga", "Ga", "Ga", "O", "O", "O", "O", "O", "O", "O", "O", "Ga", "Ga", "Ga", "Ga", "Ga", "Ga", "Ga", "Ga", "O", "O", "O", "O", "O", "O", "O", "O", "O", "O", "O", "O", "O", "O", "O", "O", "Ga", "Ga", "Ga", "Ga", "Ga", "Ga", "Ga", "Ga", "O", "O", "O", "O", "O", "O", "O", "O", "Ga", "Ga", "Ga", "Ga", "Ga", "Ga", "Ga", "Ga", "O", "O", "O", "O", "O", "O", "O", "O", "O", "O", "O", "O", "O", "O", "O", "O", "Ga", "Ga", "Ga", "Ga", "Ga", "Ga", "Ga", "Ga", "O", "O", "O", "O", "O", "O", "O", "O", "Ga", "Ga", "Ga", "Ga", "Ga", "Ga", "Ga", "Ga", "O", "O", "O", "O", "O", "O", "O", "O", "O", "O", "O", "O", "O", "O", "O", "O", "Ga", "Ga", "Ga", "Ga", "Ga", "Ga", "Ga", "Ga", "O", "O", "O", "O", "O", "O", "O", "O", "Ga", "Ga", "Ga", "Ga", "Ga", "Ga", "O", "O", "O", "Ga", "O", "O", "O", "O", "O", "Ga", "Si", "Si", "Co", "Co", "Co", "Si", "Si", "Si", "Co", "Si", "Si", "Si", "Co", "Co", "Co", "Si", "Si", "Si", "Si", "Si", "Si", "Co", "Co", "Co", "Si", "Si", "Si", "Si", "Si", "Si", "Co", "Co", "Co", "Si", "Si", "Si", "Si", "Si", "Si", "Co", "Co", "Co", "Si", "Si", "Si", "Si", "Si", "Si", "Co", "Co", "Co"], "cartesian_positions_angstrom": [[2.019, 8.811, -15.474], [2.051, 4.927, -15.372], [-4.065, 6.886, -15.389], [-2.408, 4.973, -14.734], [-2.335, 8.783, -14.743], [3.721, 6.907, -14.563], [1.544, 2.983, -14.205], [1.436, 6.802, -14.193], [-4.699, 5.026, -14.199], [-0.838, 6.776, -13.892], [-0.728, 3.026, -13.756], [5.218, 5.14, -13.639], [0.687, 8.794, -13.443], [0.968, 4.826, -12.968], [0.875, 1.198, -12.871], [-1.442, 4.888, -12.743], [-1.384, 8.885, -12.734], [4.67, 7.088, -12.389], [-3.677, 4.26, -12.366], [2.468, 7.52, -12.301], [1.655, 4.458, -11.368], [-4.374, 7.245, -11.312], [-1.592, 9.873, -10.979], [1.461, 7.323, -10.925], [-4.571, 4.378, -10.918], [-1.553, 7.451, -10.933], [-1.359, 4.475, -10.916], [2.933, 2.889, -10.847], [0.037, 8.691, -10.764], [-1.375, 2.696, -10.438], [4.533, 5.86, -10.332], [1.529, 5.719, -9.966], [-4.61, 5.943, -9.935], [-1.526, 5.947, -9.88], [3.107, 5.766, -9.074], [-0.108, 0.06, -9.058], [2.928, 2.907, -8.957], [-3.081, 5.952, -8.943], [0.038, 5.879, -8.938], [-0.115, 2.891, -8.918], [-2.83, 2.881, -8.951], [0.032, 8.716, -8.903], [1.648, 8.719, -7.979], [-1.552, 8.753, -7.904], [1.423, 2.92, -7.873], [-1.506, 2.948, -7.664], [3.047, 5.744, -7.077], [-0.014, 11.519, -7.072], [-3.059, 5.765, -7.012], [0.023, 5.788, -7.01], [-4.539, 4.522, -7.085], [1.51, 4.536, -7.026], [4.542, 4.518, -6.997], [-1.512, 4.593, -6.918], [-1.531, 7.177, -6.921], [1.572, 7.163, -6.937], [-4.598, 7.149, -6.907], [4.564, 7.117, -6.843], [-3.048, 5.97, -5.06], [0.019, 0.135, -5.08], [0.011, 5.978, -5.06], [3.021, 5.953, -5.073], [-3.038, 8.578, -4.931], [0.0, 2.77, -4.931], [0.0, 8.578, -4.931], [3.038, 8.578, -4.931], [-1.519, 7.369, -4.864], [1.519, 1.561, -4.864], [1.519, 7.369, -4.864], [-1.519, 1.561, -4.864], [-3.038, 4.38, -4.054], [0.0, 10.188, -4.054], [0.0, 4.38, -4.054], [3.038, 4.38, -4.054], [-1.519, 4.423, -3.02], [-4.557, 4.423, -3.02], [1.519, 4.423, -3.02], [4.557, 4.423, -3.02], [-1.519, 7.234, -2.931], [-4.557, 7.234, -2.931], [1.519, 7.234, -2.931], [4.557, 7.234, -2.931], [0.0, 7.276, -1.897], [-3.038, 7.276, -1.897], [3.038, 7.276, -1.897], [0.0, 1.469, -1.897], [-1.519, 4.288, -1.087], [1.519, 10.096, -1.087], [1.519, 4.288, -1.087], [-1.519, 10.096, -1.087], [0.0, 3.079, -1.02], [-3.038, 3.079, -1.02], [3.038, 3.079, -1.02], [0.0, 8.886, -1.02], [0.0, 5.69, -0.913], [-3.038, 5.69, -0.913], [3.038, 5.69, -0.913], [0.0, 11.498, -0.913], [-1.519, 4.504, 0.913], [-4.557, 4.504, 0.913], [1.519, 4.504, 0.913], [4.557, 4.504, 0.913], [-1.519, 7.116, 1.02], [-4.557, 7.116, 1.02], [1.519, 7.116, 1.02], [4.557, 7.116, 1.02], [0.0, 5.907, 1.087], [-3.038, 5.907, 1.087], [3.038, 5.907, 1.087], [0.0, 0.099, 1.087], [-1.519, 2.918, 1.897], [1.519, 8.726, 1.897], [1.519, 2.918, 1.897], [-1.519, 8.726, 1.897], [0.0, 2.961, 2.931], [-3.038, 2.961, 2.931], [3.038, 2.961, 2.931], [0.0, 8.769, 2.931], [0.0, 5.772, 3.02], [-3.038, 5.772, 3.02], [3.038, 5.772, 3.02], [0.0, 11.58, 3.02], [1.519, 5.814, 4.054], [-1.519, 5.814, 4.054], [4.557, 5.814, 4.054], [-4.557, 5.814, 4.054], [0.0, 2.826, 4.864], [3.038, 8.634, 4.864], [-3.038, 8.634, 4.864], [0.0, 8.634, 4.864], [1.519, 1.616, 4.931], [-1.519, 1.616, 4.931], [-1.519, 7.424, 4.931], [1.519, 7.424, 4.931], [1.516, 4.235, 5.063], [-1.52, 4.232, 5.066], [-1.518, 10.044, 5.065], [1.523, 10.042, 5.069], [3.027, 3.051, 6.891], [0.011, 8.859, 6.897], [-0.017, 3.045, 6.902], [-3.022, 3.043, 6.91], [-3.037, 5.642, 7.002], [-0.011, 5.645, 7.017], [0.003, 11.454, 7.03], [3.044, 5.643, 7.036], [1.508, 4.454, 7.016], [4.562, 4.428, 7.031], [-4.548, 4.44, 7.043], [-1.523, 4.451, 7.048], [-2.973, 7.262, 7.86], [-0.08, 7.273, 7.881], [-0.005, 1.461, 7.849], [3.042, 7.268, 7.859], [1.493, 7.256, 8.877], [-4.54, 7.315, 8.887], [-1.536, 7.29, 8.948], [1.481, 4.284, 8.987], [-1.501, 10.147, 9.006], [-1.511, 1.522, 8.945], [1.571, 10.143, 9.024], [-1.516, 4.345, 9.109], [3.024, 4.327, 9.948], [0.032, 10.173, 10.002], [0.022, 4.358, 10.05], [-3.039, 4.38, 10.128], [1.523, 7.269, 10.749], [-4.501, 7.181, 10.736], [2.975, 5.921, 10.876], [0.071, 8.568, 10.944], [0.001, 0.174, 10.954], [4.482, 7.058, 10.846], [3.004, 8.525, 11.036], [-3.118, 8.668, 11.112], [0.136, 2.772, 11.15], [-3.218, 5.876, 11.19], [0.239, 5.79, 11.268], [-1.498, 7.927, 11.759], [-0.528, 2.861, 12.803], [-0.461, 5.558, 12.84], [3.377, 8.056, 13.012], [-2.689, 6.002, 13.144], [3.38, 3.927, 13.275], [1.245, 7.954, 13.728], [-4.901, 5.942, 13.768], [1.279, 4.112, 13.847], [-1.018, 7.809, 14.032], [2.927, 6.045, 14.214], [-3.253, 4.079, 14.306], [-3.3, 7.855, 14.38], [0.557, 2.115, 14.675], [0.624, 6.03, 14.797], [0.531, 9.843, 14.765], [-1.701, 2.116, 15.137], [-1.688, 5.898, 15.229], [-1.686, 9.924, 15.211], [0.028, 0.2, 15.96], [0.055, 4.049, 16.01], [0.116, 7.931, 16.068], [3.882, 6.023, 16.351], [-2.15, 7.909, 16.353], [-2.188, 4.022, 16.364], [1.67, 2.122, 16.784], [1.656, 9.881, 16.776], [1.681, 5.987, 16.835], [-2.703, 5.986, 17.558], [3.383, 7.92, 17.572], [3.385, 4.058, 17.537], [1.15, 4.041, 17.987], [-4.942, 6.019, 17.952], [1.151, 7.934, 18.016], [4.969, 5.994, 18.402], [-1.102, 7.933, 18.412], [-1.099, 4.032, 18.417], [0.582, 9.89, 19.1], [0.619, 5.981, 19.16], [0.626, 2.122, 19.19], [-1.606, 2.09, 19.608], [-1.637, 9.877, 19.57], [-1.628, 5.981, 19.575], [2.21, 4.059, 20.04], [-3.864, 6.016, 19.999], [2.238, 7.889, 20.02], [-2.161, 7.943, 20.732], [-2.168, 4.02, 20.759], [3.933, 5.979, 20.823], [1.679, 5.971, 21.223], [1.715, 2.153, 21.235], [1.659, 9.847, 21.071]]}, "structure_relaxed_in_r2scan": {"lattice_angstrom": [[6.077, 5.808, 0.0], [-6.077, 5.808, 0.0], [-2.726, -2.882, 36.999]], "species": ["Si", "Si", "Si", "Si", "Si", "Si", "Co", "Co", "Co", "Si", "Si", "Si", "Si", "Si", "Si", "Co", "Co", "Co", "Si", "Si", "O", "O", "O", "O", "O", "O", "O", "Ga", "Ga", "Ga", "Ga", "Ga", "Ga", "Ga", "O", "O", "O", "O", "O", "O", "O", "O", "Ga", "Ga", "Ga", "Ga", "Ga", "Ga", "Ga", "Ga", "O", "O", "O", "O", "O", "O", "O", "O", "O", "O", "O", "O", "O", "O", "O", "O", "Ga", "Ga", "Ga", "Ga", "Ga", "Ga", "Ga", "Ga", "O", "O", "O", "O", "O", "O", "O", "O", "Ga", "Ga", "Ga", "Ga", "Ga", "Ga", "Ga", "Ga", "O", "O", "O", "O", "O", "O", "O", "O", "O", "O", "O", "O", "O", "O", "O", "O", "Ga", "Ga", "Ga", "Ga", "Ga", "Ga", "Ga", "Ga", "O", "O", "O", "O", "O", "O", "O", "O", "Ga", "Ga", "Ga", "Ga", "Ga", "Ga", "Ga", "Ga", "O", "O", "O", "O", "O", "O", "O", "O", "O", "O", "O", "O", "O", "O", "O", "O", "Ga", "Ga", "Ga", "Ga", "Ga", "Ga", "Ga", "Ga", "O", "O", "O", "O", "O", "O", "O", "O", "Ga", "Ga", "Ga", "Ga", "Ga", "Ga", "O", "O", "O", "Ga", "O", "O", "O", "O", "O", "Ga", "Si", "Si", "Co", "Co", "Co", "Si", "Si", "Si", "Co", "Si", "Si", "Si", "Co", "Co", "Co", "Si", "Si", "Si", "Si", "Si", "Si", "Co", "Co", "Co", "Si", "Si", "Si", "Si", "Si", "Si", "Co", "Co", "Co", "Si", "Si", "Si", "Si", "Si", "Si", "Co", "Co", "Co", "Si", "Si", "Si", "Si", "Si", "Si", "Co", "Co", "Co"], "cartesian_positions_angstrom": [[2.106, 8.798, -15.429], [2.131, 4.95, -15.332], [-3.968, 6.902, -15.348], [-2.305, 4.992, -14.753], [-2.287, 8.805, -14.706], [3.778, 6.896, -14.555], [1.629, 3.004, -14.147], [1.502, 6.801, -14.147], [-4.539, 5.02, -14.124], [-0.766, 6.822, -13.919], [-0.637, 3.041, -13.734], [5.31, 5.115, -13.644], [0.762, 8.795, -13.413], [1.009, 4.835, -12.942], [0.974, 1.189, -12.882], [-1.408, 4.993, -12.734], [-1.303, 8.833, -12.691], [4.763, 7.064, -12.42], [-3.594, 4.177, -12.282], [2.545, 7.49, -12.265], [1.615, 4.438, -11.302], [-4.337, 7.224, -11.273], [-1.554, 9.855, -10.951], [1.486, 7.318, -10.911], [-4.522, 4.333, -10.871], [-1.523, 7.42, -10.964], [-1.464, 4.453, -10.891], [2.965, 2.89, -10.883], [0.076, 8.677, -10.716], [-0.902, 2.708, -10.677], [4.537, 5.869, -10.359], [1.558, 5.745, -9.932], [-4.589, 5.912, -9.916], [-1.516, 5.941, -9.869], [3.132, 5.763, -9.044], [-0.092, 0.068, -9.042], [2.932, 2.901, -8.967], [-3.066, 5.957, -8.912], [0.044, 5.87, -8.923], [-0.09, 2.907, -8.93], [-2.978, 2.871, -8.853], [0.006, 8.703, -8.855], [1.588, 8.731, -7.877], [-1.582, 8.755, -7.899], [1.438, 2.923, -7.873], [-1.564, 2.94, -7.761], [3.051, 5.751, -7.077], [-0.033, 11.54, -7.071], [-3.056, 5.748, -7.002], [0.013, 5.765, -7.0], [-4.578, 4.55, -7.001], [1.517, 4.531, -7.004], [4.534, 4.514, -6.97], [-1.509, 4.572, -6.922], [-1.541, 7.177, -6.889], [1.53, 7.138, -6.87], [-4.596, 7.162, -6.882], [4.57, 7.127, -6.84], [-3.047, 5.973, -5.035], [0.006, 0.152, -5.044], [-0.005, 5.975, -5.03], [3.027, 5.96, -5.045], [-3.038, 8.578, -4.931], [0.0, 2.77, -4.931], [0.0, 8.578, -4.931], [3.038, 8.578, -4.931], [-1.519, 7.369, -4.864], [1.519, 1.561, -4.864], [1.519, 7.369, -4.864], [-1.519, 1.561, -4.864], [-3.038, 4.38, -4.054], [0.0, 10.188, -4.054], [0.0, 4.38, -4.054], [3.038, 4.38, -4.054], [-1.519, 4.423, -3.02], [-4.557, 4.423, -3.02], [1.519, 4.423, -3.02], [4.557, 4.423, -3.02], [-1.519, 7.234, -2.931], [-4.557, 7.234, -2.931], [1.519, 7.234, -2.931], [4.557, 7.234, -2.931], [0.0, 7.276, -1.897], [-3.038, 7.276, -1.897], [3.038, 7.276, -1.897], [0.0, 1.469, -1.897], [-1.519, 4.288, -1.087], [1.519, 10.096, -1.087], [1.519, 4.288, -1.087], [-1.519, 10.096, -1.087], [0.0, 3.079, -1.02], [-3.038, 3.079, -1.02], [3.038, 3.079, -1.02], [0.0, 8.886, -1.02], [0.0, 5.69, -0.913], [-3.038, 5.69, -0.913], [3.038, 5.69, -0.913], [0.0, 11.498, -0.913], [-1.519, 4.504, 0.913], [-4.557, 4.504, 0.913], [1.519, 4.504, 0.913], [4.557, 4.504, 0.913], [-1.519, 7.116, 1.02], [-4.557, 7.116, 1.02], [1.519, 7.116, 1.02], [4.557, 7.116, 1.02], [0.0, 5.907, 1.087], [-3.038, 5.907, 1.087], [3.038, 5.907, 1.087], [0.0, 0.099, 1.087], [-1.519, 2.918, 1.897], [1.519, 8.726, 1.897], [1.519, 2.918, 1.897], [-1.519, 8.726, 1.897], [0.0, 2.961, 2.931], [-3.038, 2.961, 2.931], [3.038, 2.961, 2.931], [0.0, 8.769, 2.931], [0.0, 5.772, 3.02], [-3.038, 5.772, 3.02], [3.038, 5.772, 3.02], [0.0, 11.58, 3.02], [1.519, 5.814, 4.054], [-1.519, 5.814, 4.054], [4.557, 5.814, 4.054], [-4.557, 5.814, 4.054], [0.0, 2.826, 4.864], [3.038, 8.634, 4.864], [-3.038, 8.634, 4.864], [0.0, 8.634, 4.864], [1.519, 1.616, 4.931], [-1.519, 1.616, 4.931], [-1.519, 7.424, 4.931], [1.519, 7.424, 4.931], [1.516, 4.229, 5.037], [-1.519, 4.224, 5.038], [-1.518, 10.038, 5.037], [1.523, 10.034, 5.039], [3.029, 3.062, 6.86], [0.013, 8.866, 6.867], [-0.019, 3.046, 6.876], [-3.021, 3.041, 6.89], [-3.032, 5.644, 6.95], [-0.006, 5.651, 6.966], [0.001, 11.468, 6.984], [3.046, 5.659, 7.0], [1.512, 4.462, 7.013], [4.563, 4.442, 7.025], [-4.546, 4.448, 7.032], [-1.518, 4.452, 7.052], [-2.98, 7.261, 7.831], [-0.067, 7.271, 7.864], [-0.018, 1.462, 7.85], [3.045, 7.27, 7.879], [1.489, 7.26, 8.864], [-4.54, 7.316, 8.842], [-1.537, 7.283, 8.892], [1.478, 4.304, 8.957], [-1.5, 10.162, 8.974], [-1.51, 1.523, 8.944], [1.578, 10.169, 8.976], [-1.503, 4.357, 9.076], [3.022, 4.342, 9.932], [0.043, 10.197, 9.971], [0.028, 4.372, 10.043], [-3.034, 4.401, 10.101], [1.525, 7.301, 10.754], [-4.479, 7.198, 10.699], [2.962, 5.939, 10.839], [0.076, 8.59, 10.886], [0.032, 0.196, 10.904], [4.488, 7.063, 10.889], [2.986, 8.563, 10.989], [-3.119, 8.646, 11.027], [0.16, 2.792, 11.128], [-3.195, 5.902, 11.155], [0.205, 5.811, 11.254], [-1.491, 7.996, 11.754], [-0.506, 2.882, 12.794], [-0.428, 5.558, 12.862], [3.399, 8.052, 12.992], [-2.702, 5.896, 13.16], [3.436, 3.937, 13.31], [1.274, 7.903, 13.738], [-4.907, 5.892, 13.79], [1.315, 4.096, 13.851], [-0.998, 7.725, 13.961], [2.948, 6.038, 14.217], [-3.248, 4.03, 14.371], [-3.257, 7.818, 14.372], [0.588, 2.094, 14.654], [0.639, 6.001, 14.826], [0.551, 9.789, 14.772], [-1.654, 2.088, 15.14], [-1.662, 5.87, 15.234], [-1.645, 9.885, 15.239], [0.042, 0.183, 15.947], [0.077, 4.022, 16.011], [0.132, 7.879, 16.063], [3.908, 5.992, 16.356], [-2.12, 7.873, 16.335], [-2.167, 3.984, 16.381], [1.698, 2.098, 16.796], [1.662, 9.833, 16.789], [1.693, 5.956, 16.865], [-2.711, 5.946, 17.535], [3.386, 7.894, 17.554], [3.382, 4.02, 17.53], [1.158, 4.008, 18.003], [-4.948, 5.989, 17.939], [1.159, 7.902, 18.028], [4.96, 5.963, 18.445], [-1.116, 7.899, 18.431], [-1.098, 4.005, 18.437], [0.538, 9.861, 19.07], [0.582, 5.953, 19.15], [0.584, 2.089, 19.164], [-1.652, 2.064, 19.613], [-1.678, 9.836, 19.593], [-1.67, 5.966, 19.579], [2.18, 4.024, 20.073], [-3.906, 5.992, 20.018], [2.198, 7.848, 20.045], [-2.214, 7.916, 20.773], [-2.228, 4.002, 20.736], [3.875, 5.942, 20.829], [1.612, 5.927, 21.238], [1.639, 2.108, 21.236], [1.592, 9.833, 21.061]]}}, {"contact_face": "(100)", "contact_strains_percent": [2.3, -2.3], "area_angstrom2": 70.6, "formula": "Co24Ga62O96Si49", "electron_barrier_eV": 0.67, "hole_barrier_eV": 3.51, "interface_energy_J_per_m2": 1.63, "rough_electron_barriers_at_the_semiconductors_upper_and_lower_faces_from_the_field_in_its_middle_eV": [1.25, 0.09], "k_mesh": [4, 4, 1], "largest_force_eV_per_angstrom": 0.087, "relaxation_settled": true, "thickest_mixed_layer_angstrom": 0.0, "contact_atoms": 73, "contact_atoms_over_3.6_angstrom_from_the_semiconductors": 45, "structure_from_the_learned_potential": {"lattice_angstrom": [[6.077, 5.808, 0.0], [-6.077, 5.808, 0.0], [4.14, 0.859, 37.654]], "species": ["Co", "Co", "Co", "Co", "Co", "Si", "Si", "Si", "Si", "Si", "Si", "Si", "Si", "Si", "Si", "Co", "Co", "Co", "Co", "O", "Ga", "O", "O", "O", "O", "O", "O", "O", "Ga", "Ga", "Ga", "Ga", "Ga", "Ga", "Ga", "O", "O", "O", "O", "O", "O", "O", "O", "Ga", "Ga", "Ga", "Ga", "Ga", "Ga", "Ga", "Ga", "O", "O", "O", "O", "O", "O", "O", "O", "O", "O", "O", "O", "O", "O", "O", "O", "Ga", "Ga", "Ga", "Ga", "Ga", "Ga", "Ga", "Ga", "O", "O", "O", "O", "O", "O", "O", "O", "Ga", "Ga", "Ga", "Ga", "Ga", "Ga", "Ga", "Ga", "O", "O", "O", "O", "O", "O", "O", "O", "O", "O", "O", "O", "O", "O", "O", "O", "Ga", "Ga", "Ga", "Ga", "Ga", "Ga", "Ga", "Ga", "O", "O", "O", "O", "O", "O", "O", "O", "Ga", "Ga", "Ga", "Ga", "Ga", "Ga", "Ga", "Ga", "O", "O", "O", "O", "O", "O", "O", "O", "O", "O", "O", "O", "O", "O", "O", "O", "Ga", "Ga", "Ga", "Ga", "Ga", "Ga", "Ga", "Ga", "O", "O", "O", "O", "O", "O", "O", "O", "Ga", "Ga", "Ga", "Ga", "Ga", "Ga", "O", "O", "O", "O", "O", "O", "O", "O", "Si", "Si", "Si", "Si", "Si", "Si", "Si", "Si", "Si", "Co", "Co", "Co", "Co", "Co", "Si", "Si", "Si", "Si", "Si", "Si", "Si", "Si", "Si", "Si", "Co", "Co", "Co", "Co", "Co", "Si", "Si", "Si", "Si", "Si", "Si", "Si", "Si", "Si", "Si", "Co", "Co", "Co", "Co", "Co", "Si", "Si", "Si", "Si", "Si", "Si", "Si", "Si", "Si", "Si"], "cartesian_positions_angstrom": [[0.487, 10.755, -15.585], [2.919, 6.149, -15.551], [1.727, 2.59, -15.477], [-0.739, 7.267, -15.494], [-1.966, 3.836, -15.443], [-3.854, 4.302, -14.276], [4.739, 5.557, -14.293], [0.986, 0.871, -14.234], [1.124, 6.667, -14.22], [-1.121, 5.494, -14.202], [-0.119, 3.161, -14.188], [2.391, 4.386, -14.216], [-2.501, 7.954, -14.225], [-0.133, 9.039, -14.197], [3.491, 7.863, -14.145], [-0.788, 1.437, -12.923], [0.628, 4.844, -12.915], [-1.884, 9.67, -12.929], [1.613, 8.428, -12.891], [1.392, 4.315, -11.106], [-3.032, 8.6, -10.886], [-1.481, 1.605, -11.05], [1.562, 7.478, -11.026], [-1.51, 10.029, -11.004], [1.489, 1.67, -10.997], [1.51, 10.007, -10.978], [-1.471, 7.427, -10.944], [-1.517, 4.193, -10.936], [-0.01, 8.717, -10.766], [0.004, 2.957, -10.759], [-3.005, 2.988, -10.761], [-4.564, 5.845, -10.077], [1.516, 5.864, -10.057], [4.56, 5.824, -10.032], [-1.509, 5.818, -10.019], [3.032, 5.861, -9.049], [-3.054, 5.859, -9.038], [3.024, 2.942, -8.966], [0.003, 0.047, -9.035], [0.021, 5.869, -9.013], [0.006, 8.72, -8.884], [0.001, 2.902, -8.881], [-3.028, 2.876, -8.88], [-1.542, 8.736, -7.871], [1.538, 2.93, -7.852], [1.522, 8.743, -7.826], [-1.512, 2.934, -7.814], [3.037, 5.752, -7.039], [-3.042, 5.765, -7.048], [0.0, 11.558, -7.044], [0.006, 5.756, -7.04], [4.55, 4.55, -7.04], [1.528, 4.547, -7.013], [-1.519, 4.563, -7.019], [-4.554, 4.554, -7.006], [-1.529, 7.155, -6.919], [-4.552, 7.151, -6.911], [4.56, 7.14, -6.903], [1.525, 7.145, -6.901], [-3.036, 5.962, -5.074], [0.0, 0.151, -5.077], [-0.002, 5.962, -5.076], [3.04, 5.96, -5.072], [-3.038, 8.578, -4.931], [0.0, 2.77, -4.931], [0.0, 8.578, -4.931], [3.038, 8.578, -4.931], [-1.519, 7.369, -4.864], [1.519, 1.561, -4.864], [1.519, 7.369, -4.864], [-1.519, 1.561, -4.864], [-3.038, 4.38, -4.054], [0.0, 10.188, -4.054], [0.0, 4.38, -4.054], [3.038, 4.38, -4.054], [-1.519, 4.423, -3.02], [-4.557, 4.423, -3.02], [1.519, 4.423, -3.02], [4.557, 4.423, -3.02], [-1.519, 7.234, -2.931], [-4.557, 7.234, -2.931], [1.519, 7.234, -2.931], [4.557, 7.234, -2.931], [0.0, 7.276, -1.897], [-3.038, 7.276, -1.897], [3.038, 7.276, -1.897], [0.0, 1.469, -1.897], [-1.519, 4.288, -1.087], [1.519, 10.096, -1.087], [1.519, 4.288, -1.087], [-1.519, 10.096, -1.087], [0.0, 3.079, -1.02], [-3.038, 3.079, -1.02], [3.038, 3.079, -1.02], [0.0, 8.886, -1.02], [0.0, 5.69, -0.913], [-3.038, 5.69, -0.913], [3.038, 5.69, -0.913], [0.0, 11.498, -0.913], [-1.519, 4.504, 0.913], [-4.557, 4.504, 0.913], [1.519, 4.504, 0.913], [4.557, 4.504, 0.913], [-1.519, 7.116, 1.02], [-4.557, 7.116, 1.02], [1.519, 7.116, 1.02], [4.557, 7.116, 1.02], [0.0, 5.907, 1.087], [-3.038, 5.907, 1.087], [3.038, 5.907, 1.087], [0.0, 0.099, 1.087], [-1.519, 2.918, 1.897], [1.519, 8.726, 1.897], [1.519, 2.918, 1.897], [-1.519, 8.726, 1.897], [0.0, 2.961, 2.931], [-3.038, 2.961, 2.931], [3.038, 2.961, 2.931], [0.0, 8.769, 2.931], [0.0, 5.772, 3.02], [-3.038, 5.772, 3.02], [3.038, 5.772, 3.02], [0.0, 11.58, 3.02], [1.519, 5.814, 4.054], [-1.519, 5.814, 4.054], [4.557, 5.814, 4.054], [-4.557, 5.814, 4.054], [0.0, 2.826, 4.864], [3.038, 8.634, 4.864], [-3.038, 8.634, 4.864], [0.0, 8.634, 4.864], [1.519, 1.616, 4.931], [-1.519, 1.616, 4.931], [-1.519, 7.424, 4.931], [1.519, 7.424, 4.931], [1.516, 4.223, 5.04], [-1.532, 4.228, 5.058], [-1.526, 10.036, 5.05], [1.536, 10.04, 5.051], [0.02, 8.861, 6.864], [-3.056, 3.051, 6.884], [0.006, 3.042, 6.887], [3.016, 3.033, 6.891], [3.012, 5.627, 6.95], [-0.024, 5.594, 6.95], [0.047, 11.412, 6.946], [-3.03, 5.63, 7.079], [4.556, 4.447, 7.03], [1.516, 4.422, 7.041], [-1.53, 4.401, 7.081], [-4.528, 4.418, 7.083], [-0.121, 7.232, 7.724], [-0.085, 1.406, 7.772], [3.069, 7.246, 7.813], [-2.991, 7.273, 7.903], [1.445, 7.264, 8.761], [4.54, 7.274, 8.813], [1.454, 1.515, 8.867], [-1.484, 7.348, 8.904], [-1.482, 10.182, 8.958], [1.524, 4.36, 9.06], [-1.492, 4.284, 9.124], [-4.467, 4.325, 9.167], [-0.028, 9.855, 10.085], [3.108, 4.312, 10.1], [0.024, 3.872, 10.091], [-2.932, 4.536, 10.26], [1.209, 6.791, 10.471], [1.293, 1.308, 10.67], [-0.405, 2.175, 11.098], [2.736, 5.978, 11.154], [0.021, 5.504, 11.159], [-3.131, 6.347, 11.169], [0.898, 8.464, 11.232], [1.844, 3.146, 11.26], [-5.622, 5.492, 11.278], [-1.614, 9.514, 11.297], [-0.951, 1.955, 12.691], [-2.28, 3.937, 12.755], [-2.764, 6.351, 12.841], [-0.277, 5.552, 12.848], [2.677, 5.858, 12.88], [0.967, 8.683, 12.923], [0.382, 11.052, 12.938], [1.816, 3.442, 12.948], [-1.626, 9.617, 12.952], [4.668, 5.933, 13.966], [-0.233, 3.572, 14.023], [-3.926, 4.637, 14.064], [1.025, 6.876, 14.111], [-2.718, 8.15, 14.188], [-0.823, 7.548, 15.414], [2.842, 6.418, 15.43], [-2.076, 4.088, 15.425], [1.543, 2.915, 15.454], [-0.828, 1.801, 15.469], [0.374, 11.08, 15.477], [1.597, 8.686, 15.492], [-3.297, 6.39, 15.518], [4.048, 4.117, 15.518], [0.35, 5.233, 15.558], [-0.22, 9.324, 16.786], [-1.478, 5.8, 16.827], [3.433, 8.15, 16.789], [2.215, 4.669, 16.79], [0.952, 1.188, 16.814], [1.599, 8.729, 18.088], [0.375, 5.239, 18.106], [-0.852, 1.752, 18.123], [4.034, 4.084, 18.098], [-3.285, 6.412, 18.118], [1.599, 2.932, 18.159], [0.366, 11.049, 18.176], [-0.84, 7.571, 18.131], [-2.064, 4.071, 18.174], [2.821, 6.406, 18.152], [-2.653, 8.172, 19.468], [-3.894, 4.65, 19.471], [0.992, 6.986, 19.442], [-0.228, 3.499, 19.468], [4.614, 5.803, 19.491], [-0.827, 7.566, 20.743], [-2.07, 4.053, 20.755], [2.794, 6.395, 20.77], [1.608, 2.948, 20.774], [0.366, 11.031, 20.786], [-0.847, 1.758, 20.82], [4.02, 4.076, 20.87], [-3.279, 6.41, 20.789], [1.594, 8.713, 20.822], [0.397, 5.245, 20.803]]}, "structure_relaxed_in_r2scan": {"lattice_angstrom": [[6.077, 5.808, 0.0], [-6.077, 5.808, 0.0], [4.198, 0.833, 37.538]], "species": ["Co", "Co", "Co", "Co", "Co", "Si", "Si", "Si", "Si", "Si", "Si", "Si", "Si", "Si", "Si", "Co", "Co", "Co", "Co", "O", "Ga", "O", "O", "O", "O", "O", "O", "O", "Ga", "Ga", "Ga", "Ga", "Ga", "Ga", "Ga", "O", "O", "O", "O", "O", "O", "O", "O", "Ga", "Ga", "Ga", "Ga", "Ga", "Ga", "Ga", "Ga", "O", "O", "O", "O", "O", "O", "O", "O", "O", "O", "O", "O", "O", "O", "O", "O", "Ga", "Ga", "Ga", "Ga", "Ga", "Ga", "Ga", "Ga", "O", "O", "O", "O", "O", "O", "O", "O", "Ga", "Ga", "Ga", "Ga", "Ga", "Ga", "Ga", "Ga", "O", "O", "O", "O", "O", "O", "O", "O", "O", "O", "O", "O", "O", "O", "O", "O", "Ga", "Ga", "Ga", "Ga", "Ga", "Ga", "Ga", "Ga", "O", "O", "O", "O", "O", "O", "O", "O", "Ga", "Ga", "Ga", "Ga", "Ga", "Ga", "Ga", "Ga", "O", "O", "O", "O", "O", "O", "O", "O", "O", "O", "O", "O", "O", "O", "O", "O", "Ga", "Ga", "Ga", "Ga", "Ga", "Ga", "Ga", "Ga", "O", "O", "O", "O", "O", "O", "O", "O", "Ga", "Ga", "Ga", "Ga", "Ga", "Ga", "O", "O", "O", "O", "O", "O", "O", "O", "Si", "Si", "Si", "Si", "Si", "Si", "Si", "Si", "Si", "Co", "Co", "Co", "Co", "Co", "Si", "Si", "Si", "Si", "Si", "Si", "Si", "Si", "Si", "Si", "Co", "Co", "Co", "Co", "Co", "Si", "Si", "Si", "Si", "Si", "Si", "Si", "Si", "Si", "Si", "Co", "Co", "Co", "Co", "Co", "Si", "Si", "Si", "Si", "Si", "Si", "Si", "Si", "Si", "Si"], "cartesian_positions_angstrom": [[0.413, 10.79, -15.528], [2.843, 6.197, -15.44], [1.654, 2.648, -15.37], [-0.822, 7.323, -15.378], [-2.02, 3.861, -15.36], [-3.902, 4.389, -14.19], [4.692, 5.602, -14.236], [0.972, 0.886, -14.146], [1.044, 6.732, -14.133], [-1.212, 5.535, -14.141], [-0.192, 3.184, -14.104], [2.313, 4.436, -14.136], [-2.598, 7.994, -14.084], [-0.187, 9.091, -14.095], [3.435, 7.911, -14.051], [-0.822, 1.442, -12.823], [0.534, 4.883, -12.812], [-1.97, 9.736, -12.826], [1.577, 8.499, -12.794], [1.328, 4.351, -11.09], [-3.017, 8.508, -11.019], [-1.482, 1.601, -10.978], [1.579, 7.468, -10.982], [-1.415, 10.077, -10.958], [1.455, 1.64, -10.956], [1.538, 9.998, -10.956], [-1.426, 7.387, -10.899], [-1.514, 4.191, -10.899], [-0.01, 8.72, -10.791], [0.01, 2.955, -10.742], [-2.988, 2.967, -10.763], [-4.562, 5.818, -10.056], [1.517, 5.866, -10.029], [4.575, 5.818, -9.975], [-1.495, 5.8, -9.978], [3.031, 5.856, -9.002], [-3.051, 5.842, -8.998], [3.031, 2.924, -9.004], [0.024, 0.05, -8.971], [0.031, 5.853, -8.954], [0.022, 8.718, -8.876], [0.005, 2.91, -8.85], [-3.016, 2.879, -8.852], [-1.545, 8.728, -7.912], [1.566, 2.924, -7.877], [1.527, 8.738, -7.826], [-1.506, 2.933, -7.8], [3.042, 5.736, -7.034], [-3.037, 5.76, -7.041], [0.008, 11.54, -7.034], [0.016, 5.741, -7.028], [4.553, 4.528, -7.016], [1.539, 4.523, -6.975], [-1.515, 4.553, -6.964], [-4.545, 4.538, -6.957], [-1.53, 7.158, -6.895], [-4.541, 7.153, -6.882], [4.563, 7.136, -6.87], [1.529, 7.142, -6.868], [-3.034, 5.969, -5.044], [0.003, 0.154, -5.052], [0.001, 5.966, -5.05], [3.044, 5.963, -5.046], [-3.038, 8.578, -4.931], [0.0, 2.77, -4.931], [0.0, 8.578, -4.931], [3.038, 8.578, -4.931], [-1.519, 7.369, -4.864], [1.519, 1.561, -4.864], [1.519, 7.369, -4.864], [-1.519, 1.561, -4.864], [-3.038, 4.38, -4.054], [0.0, 10.188, -4.054], [0.0, 4.38, -4.054], [3.038, 4.38, -4.054], [-1.519, 4.423, -3.02], [-4.557, 4.423, -3.02], [1.519, 4.423, -3.02], [4.557, 4.423, -3.02], [-1.519, 7.234, -2.931], [-4.557, 7.234, -2.931], [1.519, 7.234, -2.931], [4.557, 7.234, -2.931], [0.0, 7.276, -1.897], [-3.038, 7.276, -1.897], [3.038, 7.276, -1.897], [0.0, 1.469, -1.897], [-1.519, 4.288, -1.087], [1.519, 10.096, -1.087], [1.519, 4.288, -1.087], [-1.519, 10.096, -1.087], [0.0, 3.079, -1.02], [-3.038, 3.079, -1.02], [3.038, 3.079, -1.02], [0.0, 8.886, -1.02], [0.0, 5.69, -0.913], [-3.038, 5.69, -0.913], [3.038, 5.69, -0.913], [0.0, 11.498, -0.913], [-1.519, 4.504, 0.913], [-4.557, 4.504, 0.913], [1.519, 4.504, 0.913], [4.557, 4.504, 0.913], [-1.519, 7.116, 1.02], [-4.557, 7.116, 1.02], [1.519, 7.116, 1.02], [4.557, 7.116, 1.02], [0.0, 5.907, 1.087], [-3.038, 5.907, 1.087], [3.038, 5.907, 1.087], [0.0, 0.099, 1.087], [-1.519, 2.918, 1.897], [1.519, 8.726, 1.897], [1.519, 2.918, 1.897], [-1.519, 8.726, 1.897], [0.0, 2.961, 2.931], [-3.038, 2.961, 2.931], [3.038, 2.961, 2.931], [0.0, 8.769, 2.931], [0.0, 5.772, 3.02], [-3.038, 5.772, 3.02], [3.038, 5.772, 3.02], [0.0, 11.58, 3.02], [1.519, 5.814, 4.054], [-1.519, 5.814, 4.054], [4.557, 5.814, 4.054], [-4.557, 5.814, 4.054], [0.0, 2.826, 4.864], [3.038, 8.634, 4.864], [-3.038, 8.634, 4.864], [0.0, 8.634, 4.864], [1.519, 1.616, 4.931], [-1.519, 1.616, 4.931], [-1.519, 7.424, 4.931], [1.519, 7.424, 4.931], [1.518, 4.216, 5.018], [-1.531, 4.222, 5.038], [-1.525, 10.028, 5.028], [1.535, 10.033, 5.031], [0.02, 8.858, 6.847], [-3.056, 3.047, 6.87], [0.005, 3.041, 6.865], [3.019, 3.031, 6.87], [3.014, 5.628, 6.919], [-0.019, 5.598, 6.92], [0.046, 11.415, 6.922], [-3.027, 5.632, 7.054], [4.559, 4.446, 7.02], [1.519, 4.422, 7.038], [-1.526, 4.405, 7.087], [-4.526, 4.419, 7.097], [-0.115, 7.228, 7.719], [-0.09, 1.405, 7.764], [3.061, 7.238, 7.804], [-2.995, 7.269, 7.896], [1.446, 7.249, 8.755], [4.533, 7.26, 8.801], [1.45, 1.508, 8.844], [-1.485, 7.342, 8.882], [-1.485, 10.178, 8.931], [1.533, 4.36, 9.023], [-1.474, 4.284, 9.09], [-4.466, 4.317, 9.13], [-0.03, 9.875, 10.064], [3.108, 4.323, 10.086], [0.04, 3.899, 10.083], [-2.923, 4.473, 10.263], [1.219, 6.821, 10.486], [1.304, 1.326, 10.65], [-0.393, 2.191, 11.083], [2.745, 5.989, 11.134], [0.029, 5.521, 11.149], [-3.137, 6.365, 11.14], [0.899, 8.495, 11.217], [1.841, 3.176, 11.231], [-5.622, 5.503, 11.247], [-1.613, 9.538, 11.28], [-0.912, 1.935, 12.679], [-2.255, 4.001, 12.746], [-2.796, 6.356, 12.809], [-0.242, 5.546, 12.85], [2.68, 5.848, 12.869], [0.933, 8.704, 12.921], [0.366, 11.047, 12.908], [1.831, 3.483, 12.925], [-1.64, 9.637, 12.94], [4.662, 5.962, 13.927], [-0.238, 3.576, 13.979], [-3.94, 4.633, 14.042], [1.028, 6.9, 14.093], [-2.727, 8.125, 14.14], [-0.829, 7.575, 15.436], [2.838, 6.407, 15.421], [-2.096, 4.08, 15.416], [1.55, 2.932, 15.433], [-0.844, 1.81, 15.467], [0.365, 11.089, 15.45], [1.583, 8.697, 15.496], [-3.313, 6.382, 15.504], [4.031, 4.104, 15.49], [0.348, 5.241, 15.532], [-0.24, 9.342, 16.782], [-1.471, 5.812, 16.789], [3.411, 8.147, 16.777], [2.197, 4.667, 16.783], [0.946, 1.203, 16.782], [1.576, 8.737, 18.078], [0.374, 5.254, 18.095], [-0.863, 1.762, 18.102], [4.012, 4.095, 18.085], [-3.288, 6.427, 18.086], [1.583, 2.931, 18.144], [0.362, 11.07, 18.155], [-0.854, 7.579, 18.11], [-2.085, 4.08, 18.136], [2.801, 6.415, 18.133], [-2.667, 8.177, 19.458], [-3.899, 4.67, 19.445], [0.978, 7.005, 19.44], [-0.247, 3.507, 19.449], [4.607, 5.825, 19.47], [-0.83, 7.597, 20.737], [-2.09, 4.055, 20.746], [2.78, 6.413, 20.758], [1.591, 2.962, 20.761], [0.353, 11.047, 20.772], [-0.867, 1.777, 20.817], [4.013, 4.087, 20.855], [-3.313, 6.425, 20.778], [1.579, 8.743, 20.818], [0.39, 5.253, 20.793]]}}], "notes_on_the_results": {"notes": ["in cell 1 one or more of the contact's atoms have at least four O neighbours, as in their oxide, which the mixed layer's thickness can miss; the barrier is that of this reacted interface", "at electron barriers under 0.31 eV the Fermi level is inside r²SCAN's own conduction band, whose electrons may hold the barrier up", "in 1 of its 3 cells the two crystals have mixed, so the interface isn't abrupt: the barrier there is that of the mixed layer found, and not of the contact's own crystal and face, and the interface energy includes the heat of that reaction, as far as this thin cell and short search let it go", "the search could add or remove atoms at the chemical potentials given, as if from a reservoir, and the interface energy includes what that gained; had the two crystals been their only source, with pure elements left over, the same cells would give 2.09 J/m², or less if those elements reacted in turn", "the valence edge is the highest level on the k-mesh, without spin–orbit coupling, so the gap and the hole barrier may be a little over this method's converged values"]}, "run_times": ["structure search with the learned potential PET-MAD, 3 runs (126 to 231 atoms): 876 to 1,936 s each on 16 vCPUs (AMD EPYC).", "r²SCAN relaxation, 3 runs (126 to 231 atoms): 242 to 631 s each on 16 vCPUs (AMD EPYC, Intel Xeon).", "r²SCAN single point (126 atoms): 629 s on 16 vCPUs (AMD EPYC).", "r²SCAN single point, 2 runs (229 to 231 atoms): 303 to 509 s each on 16 vCPUs (AMD EPYC, Intel Xeon)."]}